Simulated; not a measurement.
{"material": "amorphous Tm₀.₇Al₀.₃O₀.₉₁N₀.₃₉ on GaN", "family": "amorphous insulators on GaN and silicon carbide", "design": {"channel": "GaN", "host": "Tm", "guest": "Al", "share": 0.3, "nitrogen": 0.3}, "what": "band alignment of amorphous Tm₀.₇Al₀.₃O₀.₉₁N₀.₃₉ on GaN(0001)", "method": "The line-up is the mean of 10 stacks in r²SCAN, and the insulator's edges are the median of 6 vibrating cells in dielectric-dependent PBE0. All were quenched with the learned potential PET-MAD. The channel's edges are HSE06's, with spin–orbit coupling. The code is our DFT code, but for the channel's lattice and spin–orbit shift and the permittivity, which are VASP's. The interfaces are abrupt, with no interlayer. A stack has a gap if r²SCAN gives it over 0.3 eV at its one k-point. The others are averaged in, and the barriers are unsound if they are the majority. The optical permittivity is from r²SCAN in VASP.", "check_against_measurements": {"summary": "Barriers for holes were compared with 18 photoemission values from three groups, mostly of simple oxides on GaN. A change of insulator within one group's values was 0.63 eV off, against 1.03 eV for predicting no change, but among the metal oxides alone it was hardly better than predicting no change. Barriers for electrons failed the same check (1.6 eV off, no better than no change), and oxynitrides, the interface's own dipole and the other properties are unchecked.", "properties": {"barrier for holes": {"bar": "missed, with an error in a change of 0.63 eV, where 0.5 was allowed and predicting no change gives 1.03", "least_change_taken_as_resolved": "0.65 eV"}}, "failed": {"barrier for electrons": "an error in a change of 1.63 eV, against a bar of 0.50 and 1.60 for predicting no change"}}, "known_limit": "Against 12 measured cases on GaN and SiC, ten of this method's conduction edges were within about 0.8 eV, as often high as low. MgO's was about 3 eV too low, and that of an oxide of Al and Ti 1.5 eV too high. So a change in the barrier for electrons between insulators was no better than predicting none. Where our DFT code holds a lanthanide's 4f shell in the core, it uses pslibrary's PAW files with an added f projector. That projector was set by agreement with VASP, so a repeat in VASP isn't wholly independent.", "caveats": ["The learned potential treated Tm as Lu. DFT has Tm with its 4f shell in the core, so the edges leave out any 4f levels.", "By our own rule, a cell is partly crystallised if its cations' strongest Bragg peak is over half a perfect crystal's. Glassy ones have 0.15 to 0.4 of it, and some lie between.", "The hybrid's gaps of these glasses can miss those of real films by about 2 eV either way. Silica's is 9.9 eV against a measured 8.9 (Afanas'ev and Stesmans, 2000), and MgO's barriers on GaN are 2.3 eV for holes and 0.1 for electrons, against a measured 1.2 and 2.8 (Supardan and colleagues, 2019)."], "percent_of_stacks_with_a_gap": 100.0, "channel_gap_ev": 3.154, "values": {"electron_barrier_ev": 1.211, "hole_barrier_ev": -0.164, "insulator_gap_ev": 4.202, "density_g_cm3": 7.761, "optical_permittivity": 4.187}, "standard_errors_of_sampling": {"electron_barrier_ev": 0.142, "hole_barrier_ev": 0.115, "insulator_gap_ev": 0.089, "density_g_cm3": 0.067, "optical_permittivity": 0.022}, "partly_crystallised_but_counted_with_the_rest": {"stacks": "0 of 10", "cells_of_the_glass": "0 of 6"}, "definitions": "The barrier for holes is the channel's valence edge less the insulator's, and that for electrons is the insulator's conduction edge less the channel's. By our own rule, the glass's valence edge passes over one filled level for every 20 anions, which in oxides usually puts it 0.2 to 0.7 eV under the highest, and with nitrogen can put it further. Its conduction edge passes over up to as many empty levels that are spread over fewer than ten atoms.", "run_times": ["r²SCAN and HSE06 on the channel's crystal in our DFT code (4 atoms): 11 s on 16 vCPUs (Intel Xeon).", "melt, quench and vibrations of the glass with PET-MAD, 6 runs (106 atoms): 1,789 to 2,173 s each on 4 vCPUs (AMD EPYC).", "r²SCAN relaxation of the glass in our DFT code, 6 runs (106 atoms): 152 to 330 s each on 16 vCPUs (AMD EPYC, Intel Xeon).", "levels of the glass in our DFT code, once with HSE06 and twice with dielectric-dependent PBE0, 6 runs (106 atoms): 190 to 588 s each on 16 vCPUs (AMD EPYC, Intel Xeon).", "melt and quench of the insulator on the channel with PET-MAD, 10 runs (291 atoms): 1,271 to 1,626 s each on 16 vCPUs (AMD EPYC).", "r²SCAN relaxation of the stack in our DFT code, 10 runs (381 atoms): 532 to 1,026 s each on 16 vCPUs (AMD EPYC, Intel Xeon)."]}